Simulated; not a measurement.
{"formula": "CaFe3F9", "space_group": "P2_1/m", "property": "Bader charges", "method": {"name": "r²SCAN+U (U = 2.5 eV on Fe), with Bader's analysis of the density", "program": "our DFT code", "known_error": "In our tests on over 100 crystals, our DFT code's and VASP's mean charges of an element differed by 0.01 e in the median, and by about 0.3 e at most, in perchlorates, where our DFT code's match a calculation with all the electrons."}, "notes": ["Sites are numbered by element in the order of the structure's list, and are given only where an element's atoms differ by 0.05 e or more.", "A Bader charge is not an oxidation state: in a salt it's usually smaller, and in an alloy it also counts how the atoms share the space.", "Our own script averages the atoms' charges, and gives any maximum of the density on a bond between two like atoms of a non-metal or metalloid to those atoms.", "The remaining notes are on the crystal's structure and ground state.", "In our tests on five chlorides and bromides, the gap in r²SCAN with a U was up to 1.5 eV too narrow. We have tested no fluoride, whose gap may be several eV too narrow.", "r²SCAN+U can choose the wrong magnetic order, or give one to a crystal that really has none."], "values": {"mean_charges_e": {"Ca": 1.71, "Fe": 1.79, "F": -0.79}, "charges_of_unlike_sites_e": {"Fe1": 2.16, "Fe2": 1.61, "F1": -0.74, "F2": -0.8, "F3": -0.81, "F4": -0.79, "F5": -0.83, "F6": -0.75}, "mean_basin_volumes_Å3": {"Ca": 11.5, "Fe": 9.0, "F": 14.0}}, "structure": {"cell": {"a": 5.418, "b": 7.472, "c": 8.235, "beta": 94.02}, "sites": [["Ca", "2e", 0.0333, 0.25, 0.4271], ["Fe", "2a", 0, 0, 0], ["Fe", "4f", 0.4662, 0.0071, 0.6952], ["F", "2e", 0.0962, 0.25, 0.9738], ["F", "2e", 0.3123, 0.25, 0.649], ["F", "2e", 0.4016, 0.25, 0.3067], ["F", "4f", 0.1255, 0.5629, 0.789], ["F", "4f", 0.2481, 0.5481, 0.4738], ["F", "4f", 0.3149, 0.5509, 0.1076]], "relaxed_in": "r²SCAN+U (U = 2.5 eV on Fe)", "starting_structure": "a calculated one from the Alexandria database"}, "ground_state": {"method": "r²SCAN+U", "program": "our DFT code", "energy_above_hull_meV_per_atom": 22, "magnetic_order": "antiferromagnetic"}, "run_times": {"this_property": ["Our DFT code, r²SCAN+U single point with Bader charges (26 atoms, 126 k-points, spin-polarised): 2.0 min on 16 vCPUs (AMD EPYC)."]}}